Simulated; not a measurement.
{"formula": "RbFeMo2O8", "space_group": "P-3m1", "property": "magnetocrystalline anisotropy and orbital moments", "method": {"name": "r²SCAN with spin–orbit coupling, in the projected form, by second variation", "program": "dft", "known_error": "On insulators with first-row d³ or high-spin d⁵ ions in our tests, it missed the measured anisotropy by up to 0.35 meV per magnetic atom. On eight of those in the DFT code, second variation missed by up to 0.13 meV, which was half of that crystal's measured value, and gave the wrong sign for one with a tiny anisotropy. r²SCAN has no unique form for spins that can tilt. On 60 random magnets with small cells, in the DFT code but with older PAW data and coarser k-meshes, the spin–orbit part in its multicollinear form, which we trust less, differed from the projected form's by a median of 21%, and had the other sign for 6. In the projected form, second variation came within 10% of self-consistent runs for 56 of the 58 of those that had both."}, "notes": ["These values belong to the calculated collinear order, which may well not be the real one, and another order would have others.", "The anisotropy is for 0 K, and includes the dipolar energy. We haven't tested the orbital moments against measurements.", "An element's sites are numbered as they come in the structure.", "The remaining notes are on the crystal's structure and ground state.", "In our tests on oxides, the gap in r²SCAN with a U missed measured ones by 0.5 eV on average, and was about as often too wide as too narrow.", "r²SCAN+U can choose the wrong magnetic order, or give one to a crystal that really has none."], "caution": "Some of these results are doubtful; see the notes after them.", "values": {"anisotropy_constant_MJ_per_m3": 0.027, "anisotropy_energy_meV_per_magnetic_atom": 0.036, "easy_axis": "a", "hard_axis": "[−0.09 −0.17 1]", "direction_is_clear_of_the_known_error": false, "orbital_moments_μB": {"spins along a": {"Fe": 0.01}, "spins along [0.50 1 0.08]": {"Fe": 0.01}}}, "structure": {"cell": {"a": 5.708, "c": 7.472}, "sites": [["Rb", "1a", 0, 0, 0], ["Fe", "1b", 0, 0, 0.5], ["Mo", "2d", "1/3", "2/3", 0.2673], ["O", "2d", "1/3", "2/3", 0.0368], ["O", "6i", 0.1623, 0.8377, 0.3413]], "relaxed_in": "r²SCAN+U (U = 2.5 eV on Fe and 2.7 eV on Mo)", "starting_structure": "a calculated one from the Materials Project"}, "ground_state": {"method": "r²SCAN+U", "program": "dft", "energy_above_hull_meV_per_atom": 0, "magnetic_order": "antiferromagnetic", "kind_of_order_is_decided_in_this_method": false}, "notes_on_the_results": {"notes": ["In the calculated order, spins are opposed in 2/3 of the Fe–Fe pairs at 5.71 Å and in all at 7.47 Å. The real crystal's pattern can be another.", "Spin–orbit coupling is added to the collinear state by second variation. In r²SCAN the spin moments within atomic spheres are Fe ±3.96, O2 ±0.07 μB. This calculation leaves out the U, so its moments and gap differ from the ground state's. Without spin–orbit coupling, and on a rough k-mesh, the gap is about 2.2 eV.", "The easiest direction comes out as a. Spins along [0.50 1 0.08] cost 0.0359 meV per magnetic atom more, and along [−0.09 −0.17 1], the hardest, 0.1503. The barrier between the first two is K = 0.0273 MJ/m³. K is less than semilocal functionals usually miss by in an insulator, so which direction is easier isn't settled. The order has less symmetry than the crystal, and this is for the domain whose spins are reversed by the shortest step along [110] and kept by that along a.", "In meV per magnetic atom, the energy along [0.50 1 0.08] less that along a is made of +0.0050 from spin–orbit coupling in second variation and +0.0309 from the dipolar fields between the atoms (without a sample's shape). Half the change in each element's spin–orbit energy is Rb −0.0001, Fe −0.0002, Mo +0.0038, O +0.0014. That splits what two elements cause together equally between them, and would add up to the first part if second order were exact.", "Orbital moments are means over a site's atoms, projected on orthogonalised (Löwdin) atomic orbitals, in second variation, and positive where parallel to the atom's spin.", "The dipolar part is summed over the spin density of the run without spin–orbit coupling. It leaves out each atom's field on itself, taking an atom to be all the points that lie nearest to it. With touching spheres as the atoms, it would be +0.0310 meV per magnetic atom, in place of +0.0309.", "In its projected form, r²SCAN sees the spin density only along the direction that is being tested, so a tilt of the spins away from that direction has no exchange field.", "The finest k-mesh has 288 points, with a smearing of 0.05 eV. The directions are compared by their free energies at that smearing. The PAW data and the cutoff, of 594 eV, are the defaults of the DFT code.", "The remaining notes are on the crystal's structure and ground state.", "The magnetic order is undecided, since the lowest states are too close to rank with confidence.", "The gap depends on the order: in r²SCAN+U and on the same k-points, another state, with a net moment of 5.0 μB per formula unit, has a gap that is 0.22 eV narrower."]}, "run_times": {"this_property": ["r²SCAN single point (24 atoms, 36 k-points, spin-polarised): 88 s on 4 vCPUs (Intel Xeon).", "NumPy and SciPy, dipolar sum over the spin density: 51 s on 4 vCPUs (Intel Xeon).", "r²SCAN single point with force-theorem magnetic anisotropy, continued from the converged state, 2 runs (24 atoms, 36 k-points, spin-polarised): 3.3 min and 11 min (288-point k-mesh for the non-self-consistent bands) on 4 vCPUs (Intel Xeon).", "Together these used 65 vCPU-minutes."]}}